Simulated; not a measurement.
{"formula": "Hf2Al3Ge2", "space_group": "C2/m", "property": "relaxed structure and formation energy", "method": {"name": "r²SCAN", "program": "dft", "known_error": "On alloys and other crystals with few anions or none in our tests, it missed measured formation enthalpies by 0.05 eV per atom and volumes by 1.5% on average. Its competing phases and elements may have used any of our builds. Put on one zero, their energies agreed within 0.13 meV per atom in nine of ten, but about one magnetic run in fifty ended in another state."}, "notes": ["The values with spin–orbit coupling rest on a further run, with no atom moved. All the others leave it out.", "The hull is built from a list of measured and predicted phases of these elements, in the same method. Most of those were relaxed by a learned potential and then loosely by DFT, which in a few left the potential's cell as it was.", "In our tests the cohesive energies of 22 transition metals missed by 0.4 eV per atom on average, and a compound carries its elements' errors in proportion.", "The states at the Fermi level are averaged over about 0.1 eV.", "A label such as Al1 counts that element's sites, in the structure's order.", "The formation energy is relative to hcp Hf, fcc Al and diamond Ge.", "Our list of phases has no other structure of this formula, so none was compared."], "structure": {"cell": {"a": 9.801, "b": 3.813, "c": 6.451, "beta": 92.06}, "sites": [["Hf", "4i", 0.4204, 0, 0.2897], ["Al", "2a", 0, 0, 0], ["Al", "4i", 0.2918, 0, 0.8636], ["Ge", "4i", 0.1347, 0, 0.3916]], "relaxed_in": "r²SCAN", "before_relaxation": {"source": "a calculated one from the Alexandria database", "space_group": "C2/m", "cell": {"a": 9.847, "b": 3.843, "c": 6.501, "beta": 92.02}, "sites": [["Hf", "4i", 0.4204, 0, 0.289], ["Al", "2a", 0, 0, 0], ["Al", "4i", 0.2912, 0, 0.8633], ["Ge", "4i", 0.135, 0, 0.3944]]}}, "values": {"formation_energy_eV_per_atom": -0.366, "energy_above_hull_meV_per_atom": 99, "cohesive_energy_eV_per_atom": 4.83, "band_gap_eV": 0.0, "states_at_fermi_level_per_eV_per_atom": 0.37, "unenhanced_sommerfeld_coefficient_mJ_per_K2_per_mol_of_atoms": 0.88, "density_g_per_cm3": 8.04, "volume_Å3_per_atom": 17.21, "magnetic_order": "none", "formation_energy_with_spin_orbit_eV_per_atom": -0.366, "band_gap_with_spin_orbit_eV": 0.0, "states_at_fermi_level_with_spin_orbit_per_eV_per_atom": 0.38, "dimensions_of_bonding": 3, "is_polar": false, "nearest_neighbours_Å": {"Al–Ge": 2.64, "Hf–Al": 2.8}, "neighbours": {"Hf": "6 Al at 2.80 to 3.02 Å, 5 Ge (2 at 2.87, 2 at 2.89 and 1 at 2.90 Å) and 1 Hf at 3.08 Å [cuboctahedron]", "Al1": "4 Hf at 2.80 Å, 2 Ge at 2.81 Å and 6 Al (4 at 2.91 and 2 at 3.02 Å) [cuboctahedron]", "Al2": "2 Ge at 2.64 Å, 5 Al (2 at 2.74, 2 at 2.91 and 1 at 3.02 Å) and 4 Hf (2 at 2.96, 1 at 2.98 and 1 at 3.02 Å)", "Ge": "3 Al (2 at 2.64 and 1 at 2.81 Å), 5 Hf (2 at 2.87, 2 at 2.89 and 1 at 2.90 Å) and 1 Ge at 3.03 Å"}, "lowest_mixture_of_other_formulas": [{"formula": "Hf2AlGe3", "space_group": "Amm2", "share_of_atoms": 0.514, "formation_energy_eV_per_atom": -0.515, "structure_is_by_analogy": true}, {"formula": "HfAl3", "space_group": "I4/mmm", "share_of_atoms": 0.457, "formation_energy_eV_per_atom": -0.439, "structure_is_from": "the Materials Project"}, {"formula": "Ge", "share_of_atoms": 0.029}], "energy_above_that_mixture_meV_per_atom": 99}, "notes_on_the_results": {"notes": ["DFT reaches this structure both by itself and after a learned potential has taken the relaxation's first steps. No distortion of lower symmetry was looked for, except any that an order of spins or orbitals brings, so the crystal may be unstable against one.", "No lower state came from starting with parallel or opposed spins."]}, "run_times": {"relaxation_and_ground_state": ["The learned potential PET-MAD, first guess at the structure, which DFT may not use (7 atoms): 12 s on 4 vCPUs (AMD EPYC).", "r²SCAN single point, 6 runs (7 atoms): from 6 s (72 k-points, spin-polarised) to 35 s (288 k-points, spin-polarised, light settings) on 4 vCPUs, summing to 86 s.", "r²SCAN single point, 5 runs: from 5 s to 35 s (both of those: 14 atoms, 144 k-points, spin-polarised, light settings) on 16 vCPUs, summing to 86 s.", "r²SCAN relaxation, 2 runs (7 atoms): 6 s (320 k-points, 8 steps) and 10 s (750 k-points, 7 steps) on 16 vCPUs (AMD EPYC).", "r²SCAN relaxation (7 atoms, 120 k-points, 5 steps): 13 s on 4 vCPUs (Intel Xeon).", "r²SCAN single point with band energies (7 atoms, 360 k-points, bands at 501 k-points): 6 s on 16 vCPUs (AMD EPYC).", "r²SCAN single point with density of states (7 atoms, 162 k-points, 1,296-point k-mesh for the density of states): 9 s on 16 vCPUs (Intel Xeon).", "r²SCAN+SOC single point with density of states (7 atoms, 162 k-points, 1,296-point k-mesh for the density of states): 81 s on 16 vCPUs (Intel Xeon).", "Together these used 60 vCPU-minutes."]}}